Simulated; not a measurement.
{"formula": "ThAu", "space_group": "Cmcm", "property": "magnetic ground state among collinear orders", "method": {"name": "r²SCAN", "program": "dft", "known_error": "On metals with no moment on V to Ni or in an f shell in our tests, it told rightly whether a magnet has a net moment or is an antiferromagnet in 4 of 7, gave moments to 7 of 18 that have no magnetic order, and made weak magnets' moments several times too large. Its competing phases and elements may have used one too. Put on one zero, their energies agreed within 0.13 meV per atom in nine of ten, but about one magnetic run in fifty ended in another state."}, "notes": ["The moments are spins alone, and a site's is that within a sphere whose radius is about 0.4 of its atom's shortest bond.", "The values with spin–orbit coupling rest on a further run, with no atom moved and the spins started along c. All the others leave it out."], "caution": "Some of these results are doubtful; see the notes after them.", "values": {"magnetic_order": "ferromagnetic", "kind_of_order_is_decided_in_this_method": false, "net_moment_μB_per_formula_unit": 0.46, "magnetisation_T": 0.1, "site_moments_μB": {"Th": 0.16}, "spin_polarisation_at_fermi_level_percent": -12, "with_spin_orbit": {"sizes_of_spin_moments_μB": {"Th": 0.16}, "net_spin_moment_μB_per_formula_unit": 0.44}, "without_it_on_the_same_k_points": {"sizes_of_spin_moments_μB": {"Th": 0.16}, "net_spin_moment_μB_per_formula_unit": 0.46}, "list_of_orders": [{"order": "parallel spins", "energy_meV_per_magnetic_atom": 0}, {"order": "spins opposed in all of the Th–Th pairs at 4.14 Å", "energy_meV_per_magnetic_atom": 3.1}, {"order": "no moments", "energy_meV_per_magnetic_atom": 17.8}]}, "structure": {"cell": {"a": 3.891, "b": 11.809, "c": 4.588}, "sites": [["Th", "4c", 0, 0.1445, 0.25], ["Au", "4c", 0, 0.4209, 0.25]], "relaxed_in": "r²SCAN", "starting_structure": "a calculated one from the Materials Project"}, "ground_state": {"method": "r²SCAN", "program": "dft", "energy_above_hull_meV_per_atom": 0}, "notes_on_the_results": {"notes": ["A first run with spin–orbit coupling lost most or all of the spin moments, or their order. So the values with the coupling are from a repeat by direct minimisation, which ended with a free energy 8.0 meV per atom lower. The first runs, with the coupling and without it, were on the DFT code, and the repeats on 0.2.0.", "By their coarse meshes of k-points, the list's energies can be several meV off.", "The polarisation is averaged over about 0.1 eV, and is negative since it favours the minority spin.", "The magnetic order is undecided, since the lowest states are too close to rank with confidence. One of them has opposed spins and no net moment, and the values are for another. DFT often gives a metal weak moments that the real one lacks, so this one's may not be real.", "No state is clearly lower than this one, of those found from ten collinear starts. The list's distances and energies, per Th, are from rougher runs with fewer k-points, on the structure relaxed from parallel spins. With the two compared states relaxed and with the full k-points, the best other state lies 2.2 meV per Th higher. One rougher run, whose opposed spins are slight within the atomic spheres, ended 0.8 meV per Th above parallel spins, and isn't counted among the other states."]}}